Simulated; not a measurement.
{"material": "amorphous SiO₂/largely crystalline HfO₂ with an oxide layer of 75% Ca and 25% Sc", "family": "dipole layers between amorphous silica and largely crystalline hafnia", "design": {"dopant": "Ca", "codopant": "Sc", "share": 25}, "added_cations_1e14_per_cm2": {"Ca": 5.44, "Sc": 1.81}, "method": "Learned potentials made this structure. NEP89 quenched the two films, and PET-MAD relaxed them, and then, with every mass set to 25 u, melted the middle of the stack at 5000 K, held it at 3200 K for 4.5 ps, cooled it to 1400 K in 9 ps and then to 100 K, and relaxed it. r²SCAN at 500 eV (PAW, Γ point, dipole correction) then relaxed it for up to 12 steps, towards 0.12 eV/Å. Atoms tagged 0 stayed where the potentials put them, and those tagged 2 moved as one body. The undoped stacks' and crystalline oxides' values were calculated beforehand in the DFT code, with the same PAW files. A threshold shift is the vacuum step of a blank, which is the same stack with a layer of HfO₂, less this stack's.", "check_against_measurements": "This method missed its check: for six elements, differences between mean shifts were 0.32 V off, where 0.25 was allowed and predicting no change gives 0.44. That supports a large change's direction, and not its size. The other quantities are unchecked. No measured shift was compared for Ca. Measured with Sc alone, in other stacks: −0.05 V for a whole film of its oxide, with fixed charge taken out (Adachi et al., ECS Transactions 11(4), 157, 2007).", "limits": "There is no silicon channel, gate metal or fixed charge, and the layer was put at the interface by hand. The potentials have no explicit long-range electrostatics. PET-MAD's energies favour large dipoles more than r²SCAN's do, so it probably exaggerates differences between layers. The slab's free faces can set its gap. The melt's height is fixed by an assumed volume for each oxide, which the added thickness mostly repeats.", "note": "This is one small glass. Its step scatters from glass to glass by 0.6 to 1.2 V, depending on the layer, so only the mean of many is a prediction. A state's shares are as the DFT code divides it among the atoms, and another division would give other shares.", "zero_of_the_shifts": "The blank only adds HfO₂ to HfO₂, which should shift nothing, yet its vacuum step lies 0.26 ± 0.05 V from that of the stack with no layer, for an unknown cause. So the zero of these shifts is unsure by about that much, and those from the blank were mostly more negative than the measured ones.", "threshold_shift_of_all_cells_V": {"mean": -0.64, "standard_error": 0.078, "cells": 128, "mean_from_the_stack_with_no_layer": -0.376}, "r2SCAN": {"vacuum_step_hafnia_less_silica_eV": -1.532, "slab_gap_eV": 3.791, "highest_filled_state_shares": {"O": 0.94, "Si": 0.04, "Hf": 0.0, "Ca": 0.01, "Sc": 0.0}, "lowest_empty_state_shares": {"O": 0.4, "Si": 0.0, "Hf": 0.6, "Ca": 0.0, "Sc": 0.0}, "threshold_shift_V": 0.387, "largest_force_left_eV_per_angstrom": 1.239, "dopants": {"Ca": {"effective_coordination_number": 4.74, "oxygen_bond_angstrom": 2.323, "share_of_its_oxygens_on_Si": 0.62, "share_of_its_oxygens_on_Hf": 0.48}, "Sc": {"effective_coordination_number": 4.46, "oxygen_bond_angstrom": 2.047, "share_of_its_oxygens_on_Si": 0.11, "share_of_its_oxygens_on_Hf": 0.78}}, "Si_O_Si_bridges": 42, "oxygens_on_one_Si": 12, "O_O_bonds": 0}, "structure_from_the_learned_potentials": {"cell_angstrom": [10.5, 10.5, 29.0], "elements": "O O O O O O O O O Si O O Si Si O Si Si Si O O O O O O O Si O O O O O Si O O O O O O O O O O Si Si Si O Si O O O Si O O O Si Si O O Si Si Si O Si O Si Si O O Si O Si Si O Hf O O Hf Hf Hf O O Hf Hf O O O O Hf O O O O Hf Hf Hf Hf Hf O O O O Hf Hf O O O Hf O Hf O O O Hf Hf O O Hf O O Hf O Hf O O O Hf Hf O O O O O O Hf O O O O O O O O O O O Ca O Ca Ca O Ca Ca Sc O O O O O O Sc Ca", "tags": "01101110110101000101001000100111001000011100110111111101000100000100111121112212122111121122111111222112222212221121222222121221111122122212111111111111111111111", "positions_angstrom": [[2.528, 2.356, 7.998], [2.872, 8.044, 11.139], [9.268, 0.725, 10.52], [9.384, 2.866, 5.725], [2.722, 1.991, 12.698], [0.109, 4.544, 12.574], [7.865, 0.457, 12.833], [5.701, 1.542, 8.383], [4.205, 2.329, 10.5], [1.61, 7.814, 10.166], [9.777, 0.232, 5.995], [0.814, 6.565, 10.857], [1.121, 2.605, 8.772], [8.171, 1.401, 11.575], [4.651, 5.591, 5.455], [5.046, 5.304, 8.609], [5.757, 1.38, 6.77], [9.735, 9.774, 10.035], [10.267, 6.33, 7.81], [6.854, 1.921, 10.707], [6.161, 8.542, 8.113], [0.676, 4.146, 8.615], [3.009, 0.122, 10.81], [8.3, 8.687, 6.443], [2.06, 7.514, 8.596], [2.782, 2.344, 6.379], [0.121, 2.189, 14.219], [6.246, 7.569, 5.67], [6.214, 5.723, 7.578], [8.998, 8.817, 11.135], [0.75, 9.198, 10.207], [10.15, 5.574, 11.41], [2.756, 3.814, 5.691], [6.211, 10.37, 6.296], [3.375, 10.077, 15.705], [10.495, 1.789, 7.93], [9.468, 9.701, 8.449], [2.093, 6.323, 6.286], [4.251, 1.66, 6.157], [5.16, 9.068, 10.574], [1.494, 2.202, 10.293], [7.085, 7.335, 10.335], [6.706, 8.83, 6.616], [8.045, 3.649, 6.311], [3.778, 9.363, 11.4], [8.714, 8.613, 18.147], [3.29, 5.213, 6.274], [7.244, 7.939, 13.032], [8.969, 2.729, 12.037], [4.775, 6.655, 9.465], [2.842, 1.72, 11.153], [5.683, 4.044, 9.412], [5.274, 0.782, 17.674], [8.957, 6.454, 12.089], [1.117, 7.121, 7.325], [5.31, 1.986, 16.371], [1.428, 1.684, 5.73], [7.371, 4.934, 5.483], [9.78, 4.975, 8.577], [9.796, 3.258, 13.333], [6.162, 5.963, 5.972], [6.855, 2.518, 6.335], [9.676, 9.382, 6.878], [8.59, 4.231, 7.751], [10.389, 1.69, 6.299], [5.78, 7.933, 9.578], [3.717, 4.89, 7.804], [0.492, 8.458, 6.633], [7.961, 7.695, 11.638], [9.338, 5.046, 10.109], [5.628, 2.437, 9.763], [3.399, 9.01, 14.444], [3.479, 9.14, 23.545], [3.278, 4.458, 17.732], [1.513, 5.743, 17.848], [6.362, 3.144, 16.838], [1.73, 2.739, 23.115], [1.731, 7.988, 23.112], [10.478, 4.401, 18.375], [6.982, 6.699, 23.481], [3.461, 5.665, 16.136], [3.48, 5.324, 22.014], [5.231, 7.987, 23.113], [10.47, 2.906, 19.737], [8.864, 3.344, 17.753], [3.862, 2.723, 16.371], [7.128, 5.637, 19.792], [10.484, 0.074, 22.014], [1.826, 8.41, 17.693], [3.51, 0.37, 19.749], [10.478, 3.89, 23.538], [5.229, 9.454, 21.725], [1.757, 1.808, 19.35], [5.288, 1.806, 19.519], [5.133, 7.012, 19.448], [0.06, 9.638, 18.026], [7.185, 4.667, 17.891], [1.562, 3.245, 17.798], [10.481, 6.7, 23.481], [3.482, 1.45, 23.487], [1.731, 4.203, 21.723], [6.945, 9.643, 17.996], [3.391, 9.69, 17.938], [8.733, 9.458, 21.721], [1.733, 1.477, 21.533], [8.734, 6.729, 21.527], [8.73, 2.737, 23.108], [10.481, 9.141, 23.539], [8.686, 1.808, 19.357], [6.978, 3.888, 23.534], [5.227, 1.475, 21.527], [6.982, 1.448, 23.478], [8.732, 7.121, 19.532], [1.783, 7.059, 19.421], [5.23, 6.726, 21.529], [1.708, 0.484, 17.837], [5.229, 2.738, 23.108], [8.73, 4.206, 21.72], [8.736, 1.478, 21.525], [10.48, 5.323, 22.013], [1.733, 6.725, 21.529], [6.981, 0.072, 22.012], [10.434, 0.41, 19.773], [3.481, 3.891, 23.54], [0.088, 8.169, 19.574], [6.98, 5.323, 22.012], [3.481, 0.073, 22.018], [10.461, 5.644, 19.957], [6.039, 1.241, 15.181], [5.054, 8.374, 17.678], [3.369, 5.615, 19.779], [3.651, 2.918, 19.235], [1.733, 9.452, 21.721], [8.732, 7.99, 23.109], [6.946, 0.386, 19.837], [3.48, 6.698, 23.484], [10.481, 1.449, 23.484], [5.228, 4.205, 21.718], [3.473, 8.214, 19.59], [6.981, 9.139, 23.538], [6.912, 2.974, 19.418], [9.746, 6.916, 14.888], [6.827, 8.157, 19.522], [8.554, 0.616, 17.738], [1.914, 8.45, 14.183], [1.457, 6.904, 15.774], [4.052, 9.624, 13.007], [6.328, 9.796, 14.004], [7.952, 5.806, 14.05], [7.023, 6.031, 16.174], [8.305, 1.986, 15.648], [10.227, 8.919, 13.867], [8.642, 7.633, 16.324], [8.676, 3.809, 14.384], [4.545, 7.919, 14.768], [8.977, 5.955, 17.859], [7.174, 9.011, 16.102], [10.16, 9.202, 16.123], [5.218, 5.508, 18.034], [5.135, 6.79, 16.227], [2.288, 1.799, 14.779]]}, "structure_after_r2SCAN": {"cell_angstrom": [10.5, 10.5, 29.0], "elements": "O O O O O O O O O Si O O Si Si O Si Si Si O O O O O O O Si O O O O O Si O O O O O O O O O O Si Si Si O Si O O O Si O O O Si Si O O Si Si Si O Si O Si Si O O Si O Si Si O Hf O O Hf Hf Hf O O Hf Hf O O O O Hf O O O O Hf Hf Hf Hf Hf O O O O Hf Hf O O O Hf O Hf O O O Hf Hf O O Hf O O Hf O Hf O O O Hf Hf O O O O O O Hf O O O O O O O O O O O Ca O Ca Ca O Ca Ca Sc O O O O O O Sc Ca", "tags": "01101110110101000101001000100111001000011100110111111101000100000100111121112212122111121122111111222112222212221121222222121221111122122212111111111111111111111", "positions_angstrom": [[2.528, 2.356, 7.998], [2.905, 8.133, 11.064], [9.311, 0.839, 10.487], [9.384, 2.866, 5.725], [2.624, 1.83, 12.636], [0.18, 4.604, 12.424], [8.019, 0.769, 12.841], [5.701, 1.542, 8.383], [4.191, 2.382, 10.533], [1.616, 7.889, 10.138], [9.777, 0.232, 5.995], [0.82, 6.666, 10.839], [1.121, 2.605, 8.772], [8.172, 1.581, 11.447], [4.651, 5.591, 5.455], [5.046, 5.304, 8.609], [5.757, 1.38, 6.77], [9.736, 9.85, 10.017], [10.267, 6.33, 7.81], [6.777, 1.863, 10.672], [6.161, 8.542, 8.113], [0.676, 4.146, 8.615], [3.0, 0.19, 10.474], [8.3, 8.687, 6.443], [2.06, 7.514, 8.596], [2.782, 2.344, 6.379], [-0.005, 2.017, 13.7], [6.246, 7.569, 5.67], [6.214, 5.723, 7.578], [8.974, 8.998, 11.186], [0.742, 9.264, 10.192], [10.141, 5.701, 11.354], [2.756, 3.814, 5.691], [6.211, 10.37, 6.296], [3.199, 10.711, 15.313], [10.495, 1.789, 7.93], [9.468, 9.701, 8.449], [2.093, 6.323, 6.286], [4.251, 1.66, 6.157], [5.206, 9.139, 10.482], [1.448, 2.24, 10.297], [7.152, 7.434, 10.329], [6.706, 8.83, 6.616], [8.045, 3.649, 6.311], [3.779, 9.486, 11.163], [8.41, 9.148, 17.573], [3.29, 5.213, 6.274], [7.184, 8.123, 13.013], [8.836, 3.01, 11.765], [4.824, 6.649, 9.498], [2.806, 1.709, 11.08], [5.675, 4.045, 9.407], [5.083, 1.371, 17.164], [8.949, 6.556, 12.053], [1.117, 7.121, 7.325], [5.112, 2.553, 15.848], [1.428, 1.684, 5.73], [7.371, 4.934, 5.483], [9.78, 4.975, 8.577], [9.79, 3.338, 13.068], [6.162, 5.963, 5.972], [6.855, 2.518, 6.335], [9.676, 9.382, 6.878], [8.59, 4.231, 7.751], [10.389, 1.69, 6.299], [5.82, 7.936, 9.569], [3.717, 4.89, 7.804], [0.492, 8.458, 6.633], [7.973, 7.824, 11.668], [9.318, 5.16, 10.077], [5.579, 2.453, 9.735], [3.099, 9.676, 14.043], [3.164, 9.791, 23.016], [2.964, 5.014, 17.244], [1.25, 6.341, 17.302], [6.178, 3.72, 16.231], [1.415, 3.39, 22.586], [1.415, 8.639, 22.584], [10.186, 5.016, 17.835], [6.666, 7.35, 22.953], [3.206, 6.019, 15.579], [3.164, 5.975, 21.486], [4.915, 8.638, 22.585], [10.212, 3.547, 19.234], [8.563, 3.92, 17.35], [3.652, 3.256, 15.964], [6.801, 6.248, 19.28], [10.168, 0.725, 21.485], [1.47, 9.023, 17.134], [3.209, 0.971, 19.216], [10.162, 4.541, 23.01], [4.913, 10.105, 21.197], [1.444, 2.417, 18.818], [4.959, 2.4, 18.987], [4.827, 7.595, 18.916], [-0.289, 10.284, 17.534], [6.894, 5.216, 17.397], [1.24, 3.803, 17.213], [10.166, 7.351, 22.952], [3.166, 2.101, 22.959], [1.415, 4.854, 21.194], [6.63, 10.213, 17.562], [3.081, 10.234, 17.45], [8.417, 10.109, 21.193], [1.417, 2.128, 21.004], [8.418, 7.38, 20.998], [8.415, 3.388, 22.579], [10.166, 9.792, 23.01], [8.38, 2.463, 18.868], [6.662, 4.539, 23.006], [4.911, 2.126, 20.998], [6.666, 2.099, 22.95], [8.43, 7.693, 18.976], [1.446, 7.671, 18.874], [4.915, 7.377, 21.001], [1.408, 1.091, 17.286], [4.913, 3.389, 22.58], [8.414, 4.858, 21.191], [8.42, 2.129, 20.997], [10.164, 5.974, 21.484], [1.417, 7.376, 21.001], [6.665, 0.723, 21.484], [10.148, 1.048, 19.251], [3.165, 4.542, 23.012], [-0.237, 8.796, 19.056], [6.664, 5.974, 21.484], [3.165, 0.724, 21.49], [10.177, 6.266, 19.418], [5.738, 1.765, 14.619], [4.761, 8.9, 17.188], [3.06, 6.242, 19.27], [3.3, 3.516, 18.772], [1.418, 10.103, 21.192], [8.416, 8.641, 22.581], [6.612, 1.007, 19.35], [3.164, 7.349, 22.956], [10.165, 2.1, 22.956], [4.912, 4.856, 21.19], [3.139, 8.814, 19.059], [6.665, 9.79, 23.01], [6.553, 3.588, 18.892], [9.692, 7.453, 14.627], [6.534, 8.753, 19.044], [8.264, 1.184, 17.338], [1.569, 9.394, 13.678], [1.382, 7.489, 15.092], [4.067, 9.982, 12.694], [6.158, 10.23, 13.576], [8.035, 5.923, 14.011], [6.748, 6.608, 15.722], [8.059, 1.959, 15.125], [10.113, 10.347, 13.44], [8.367, 8.376, 15.676], [8.85, 3.928, 14.262], [3.836, 8.315, 14.498], [8.672, 6.497, 17.344], [6.835, 9.747, 15.632], [9.687, 10.147, 15.604], [4.902, 6.042, 17.534], [4.825, 7.21, 15.733], [2.08, 2.155, 14.71]]}, "run_times": ["melt and quench of 2 cells with the learned potential PET-MAD, 64 runs (161 atoms): 2,062 to 7,058 s each on 4 vCPUs (AMD EPYC, Intel Xeon).", "r²SCAN relaxation, 128 runs (161 atoms): 92 to 856 s each on 16 vCPUs (AMD EPYC, Intel Xeon).", "HSE06 single point, 4 runs (161 atoms): 427 to 442 s each on 16 vCPUs (AMD EPYC)."]}